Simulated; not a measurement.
{"material": "amorphous Hf₇₁Si₂₃La₆ oxide", "family": "amorphous high-κ oxides", "design": {"base": "Hf", "second": "Si", "second_percent": 23, "third": "La", "third_percent": 6, "fourth": null, "fourth_percent": 0, "nitrogen": 0}, "nominal_atomic_percent": {"Hf": 23.91, "La": 2.02, "O": 66.33, "Si": 7.74}, "method": "One cell of this glass, which learned potentials quenched from the melt and DFT then relaxed. One cell's values scatter about the glass's. Springs kept the hot anions from pairing. So fast a quench leaves more disorder than a real glass has, and the composition may really crystallise or unmix. VASP then calculated the cells in r²SCAN+rVV10 at one k-point, without spin. A cell counts as relaxed if no force is over 0.15 eV/Å. A learned potential proposes how the ions follow a strain or a field, and directions in which it slides are pinned. That can leave one cell's modulus a fifth too high. The moduli are Voigt's averages, an upper bound. Neighbours are counted within 1.32 times the cation's usual distance to its three nearest anions, and their means are over the cations. The mean bond length averages each kind of bond's median. The formation energy is from the elements' crystals and molecules, whose runs had their own cutoff and k-meshes, with no correction. The electrons' responses are plain r²SCAN's. The spectrum is of independent electrons on a finer mesh, with the empty bands raised by HSE06's shift. Tauc's line is fitted where α is 30,000 to 200,000 per cm, and no gap is given where it ends well below the cells' lowest transitions. The index is at 633 nm, from ε∞ in a finite field, with that spectrum's dispersion.", "check_against_measurements": {"summary": "Against measurements on dense films and bulk glasses of oxides and oxynitrides, this method's mean error, and its root-mean-square error in a change, were: density 1% low and 5% (45 cases); Young's modulus 18% low and 21% (29 cases); index 1% high and 3% (34 cases); dielectric constant κ 3% low and 37% (76 cases); Tauc gap 13% low and 23% (31 cases, and 1 with no value). Over amorphous materials of all sorts, they were 1% high and 2% for 50 bond lengths, and 1% high and 13% for 53 coordination numbers. No formation energy or thermal conductivity was compared.", "properties": {"density": {"bar": "met", "least_change_taken_as_resolved": "12%"}, "Young's modulus": {"bar": "missed, with an error in a change of 21% (23% among films), against a bar of 11% and 64% for predicting no change", "least_change_taken_as_resolved": "26%"}, "refractive index": {"bar": "missed, with an error in a change of 4.1% among films, against a bar of 3.5% and 19% for predicting no change", "least_change_taken_as_resolved": "7%"}, "dielectric constant κ": {"bar": "missed, with an error in a change of 37% (45% among films), against a bar of 15% and 90% for predicting no change", "least_change_taken_as_resolved": "57%"}, "Tauc gap": {"bar": "missed, with an error in a change of 23%, against a bar of 9% and 39% for predicting no change", "least_change_taken_as_resolved": "26%"}, "mean bond length": {"bar": "missed, with an error in a change of 2.7% among films, against a bar of 2% and 22% for predicting no change", "least_change_taken_as_resolved": "4%"}, "mean coordination number": {"bar": "missed, with an error in a change of 13% (15% among films), against a bar of 10% and 69% for predicting no change", "least_change_taken_as_resolved": "17%"}}}, "atoms_in_the_cell": {"Hf": 24, "La": 2, "O": 67, "Si": 8}, "density_g_per_cm3": 8.018, "youngs_modulus_gpa": 145.954, "mean_coordination": 6.029, "mean_bond_length_angstrom": 2.07, "formation_energy_ev_per_atom": -3.548, "static_dielectric_constant": 16.463, "refractive_index": 2.008, "tauc_gap_ev": 5.614, "bulk_modulus_gpa": 128.653, "shear_modulus_gpa": 55.668, "electronic_dielectric_constant": 3.929, "hse06_gap_between_levels_at_gamma_ev": 5.522, "failures": [], "structure_from_the_learned_potential": {"cubic_cell_side_angstrom": 10.699, "positions_angstrom": {"Hf": [[6.758, 10.17, 6.218], [10.013, 9.227, 7.268], [5.325, 1.406, 3.984], [7.219, 10.589, 1.806], [0.016, 3.57, 8.962], [10.503, 6.268, 0.314], [2.04, 0.545, 9.147], [5.957, 3.027, 0.96], [2.624, 7.839, 10.064], [7.267, 6.53, 1.816], [0.072, 2.288, 1.216], [7.509, 6.692, 5.816], [9.172, 9.111, 3.809], [2.361, 2.566, 3.8], [7.343, 8.119, 9.171], [4.512, 8.136, 7.07], [7.791, 3.385, 6.404], [2.028, 9.918, 4.689], [8.195, 1.364, 9.362], [5.042, 5.052, 7.827], [1.749, 6.351, 7.382], [10.224, 9.684, 10.632], [4.972, 10.595, 10.497], [5.348, 4.653, 4.024]], "La": [[4.813, 8.407, 3.4], [10.202, 5.297, 3.925]], "O": [[8.326, 7.794, 7.385], [1.533, 6.086, 5.286], [0.847, 0.511, 0.265], [8.675, 10.128, 8.731], [4.242, 1.985, 0.424], [0.399, 10.613, 5.948], [6.551, 1.207, 10.56], [4.747, 3.117, 7.464], [1.08, 6.618, 9.492], [6.812, 1.441, 7.634], [6.325, 2.923, 4.877], [7.569, 3.523, 10.512], [5.26, 4.504, 10.031], [0.352, 7.682, 6.934], [6.353, 10.365, 4.158], [3.278, 0.732, 4.06], [3.791, 6.269, 6.67], [3.186, 4.431, 0.783], [8.869, 7.259, 4.478], [8.943, 2.841, 7.996], [3.821, 6.144, 3.66], [6.156, 4.764, 2.011], [9.043, 2.267, 5.193], [0.343, 4.212, 0.402], [7.566, 8.597, 2.426], [9.226, 7.87, 10.295], [6.099, 8.288, 5.645], [2.043, 2.372, 1.741], [6.488, 6.446, 3.748], [3.498, 4.067, 4.992], [6.084, 5.172, 5.951], [2.489, 0.476, 7.082], [9.362, 5.174, 9.474], [2.853, 8.225, 8.136], [9.433, 2.959, 2.638], [1.391, 2.412, 5.554], [0.608, 9.741, 8.837], [7.116, 4.673, 8.148], [2.05, 2.585, 9.805], [5.819, 6.987, 8.225], [0.629, 6.736, 2.307], [9.792, 2.171, 10.205], [7.192, 6.273, 10.388], [5.084, 0.785, 6.074], [3.145, 9.813, 10.252], [8.735, 0.395, 3.278], [3.485, 8.839, 5.372], [1.117, 8.322, 0.615], [4.323, 0.87, 8.755], [0.442, 1.377, 3.389], [4.416, 2.969, 2.974], [8.667, 9.817, 5.722], [4.073, 6.9, 0.492], [0.529, 1.677, 8.03], [3.359, 5.719, 9.057], [0.963, 4.583, 7.607], [6.45, 9.209, 10.622], [6.663, 1.783, 2.392], [1.638, 4.441, 3.389], [8.733, 0.195, 0.528], [8.708, 5.005, 5.777], [0.455, 8.704, 4.107], [8.996, 5.812, 1.811], [10.224, 9.212, 2.017], [2.423, 8.996, 2.81], [5.134, 10.341, 1.821], [5.933, 9.47, 7.951]], "Si": [[7.763, 4.877, 9.634], [2.617, 5.327, 4.393], [0.94, 8.355, 2.378], [2.892, 2.873, 0.465], [4.022, 5.414, 10.519], [9.553, 1.748, 3.756], [5.116, 1.571, 7.527], [1.147, 1.256, 6.604]]}}, "structure_relaxed_by_dft": {"cubic_cell_side_angstrom": 10.665, "positions_angstrom": {"Hf": [[6.716, 10.133, 6.203], [9.959, 9.212, 7.254], [5.298, 1.382, 3.958], [7.202, 10.544, 1.782], [0.037, 3.575, 8.924], [10.478, 6.259, 0.335], [2.028, 0.527, 9.081], [5.939, 2.993, 0.971], [2.62, 7.794, 10.038], [7.248, 6.518, 1.812], [0.057, 2.274, 1.196], [7.482, 6.668, 5.806], [9.145, 9.087, 3.814], [2.343, 2.548, 3.745], [7.323, 8.094, 9.159], [4.494, 8.1, 7.061], [7.742, 3.373, 6.387], [2.025, 9.901, 4.759], [8.173, 1.398, 9.346], [5.024, 5.036, 7.821], [1.735, 6.344, 7.35], [10.203, 9.67, 10.614], [4.955, 10.549, 10.453], [5.336, 4.628, 4.011]], "La": [[4.775, 8.384, 3.383], [10.152, 5.249, 3.928]], "O": [[8.295, 7.796, 7.375], [1.525, 6.072, 5.256], [0.898, 0.507, 0.225], [8.647, 10.104, 8.744], [4.23, 1.97, 0.394], [0.299, 10.607, 5.902], [6.531, 1.18, 10.545], [4.705, 3.111, 7.435], [1.066, 6.587, 9.454], [6.766, 1.432, 7.629], [6.302, 2.9, 4.859], [7.562, 3.464, 10.46], [5.264, 4.484, 10.003], [0.338, 7.675, 6.892], [6.334, 10.32, 4.15], [3.261, 0.728, 4.052], [3.772, 6.233, 6.665], [3.2, 4.425, 0.79], [8.854, 7.239, 4.487], [8.922, 2.826, 7.953], [3.821, 6.119, 3.64], [6.154, 4.739, 2.006], [9.017, 2.289, 5.169], [0.348, 4.198, 0.402], [7.553, 8.56, 2.428], [9.196, 7.852, 10.283], [6.07, 8.251, 5.647], [2.03, 2.36, 1.702], [6.49, 6.409, 3.757], [3.484, 4.04, 4.952], [6.06, 5.14, 5.946], [2.43, 0.406, 6.927], [9.338, 5.159, 9.449], [2.819, 8.196, 8.108], [9.373, 2.958, 2.608], [1.344, 2.433, 5.493], [0.605, 9.696, 8.801], [7.094, 4.637, 8.121], [2.051, 2.597, 9.735], [5.826, 6.951, 8.197], [0.626, 6.724, 2.32], [9.826, 2.142, 10.118], [7.169, 6.236, 10.363], [5.053, 0.774, 6.048], [3.142, 9.757, 10.205], [8.7, 0.389, 3.281], [3.489, 8.787, 5.376], [1.119, 8.287, 0.621], [4.246, 0.854, 8.7], [0.429, 1.391, 3.341], [4.413, 2.95, 2.933], [8.606, 9.79, 5.708], [4.123, 6.914, 0.55], [0.552, 1.685, 7.986], [3.379, 5.776, 9.09], [1.023, 4.546, 7.561], [6.473, 9.189, 10.637], [6.651, 1.764, 2.393], [1.627, 4.429, 3.346], [8.761, 0.276, 0.567], [8.678, 4.995, 5.785], [0.463, 8.694, 4.114], [8.971, 5.787, 1.812], [10.208, 9.212, 2.021], [2.433, 8.983, 2.831], [5.106, 10.328, 1.818], [5.885, 9.444, 7.975]], "Si": [[7.743, 4.846, 9.608], [2.603, 5.307, 4.359], [0.952, 8.345, 2.403], [2.883, 2.873, 0.435], [4.063, 5.424, 10.535], [9.504, 1.751, 3.732], [5.074, 1.565, 7.495], [1.092, 1.271, 6.534]]}}, "run_times": ["melt and quench on the learned potential PET-MAD-S 1.6 (with VASP's single points, to correct its pressure), 6 runs (98 to 101 atoms): 6,379 to 7,712 s each on 4 vCPUs (AMD EPYC).", "r²SCAN+rVV10 relaxation in VASP, 6 runs (98 to 101 atoms): 505 to 2,772 s each on 16 vCPUs (AMD EPYC, Intel Xeon).", "r²SCAN response to a field in VASP, 4 runs (98 to 101 atoms): 1,038 to 2,305 s each on 16 vCPUs (AMD EPYC, Intel Xeon).", "r²SCAN+rVV10 force constants in VASP, 4 runs (98 to 101 atoms): 791 to 1,494 s each on 16 vCPUs (AMD EPYC).", "r²SCAN+rVV10 elastic constants in VASP, 6 runs (98 to 101 atoms): 761 to 1,760 s each on 16 vCPUs (AMD EPYC, Intel Xeon).", "HSE06 levels in VASP, 4 runs (98 to 101 atoms): 190 to 408 s each on 16 vCPUs (AMD EPYC, Intel Xeon).", "r²SCAN optical spectrum in VASP, 4 runs (98 to 101 atoms): 795 to 1,044 s each on 16 vCPUs (AMD EPYC, Intel Xeon)."]}